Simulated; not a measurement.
{"material": "amorphous Hf₀.₈Mg₀.₂O₁.₁N₀.₄₇ on Si", "family": "amorphous insulators on silicon, germanium and other cubic channels", "design": {"channel": "Si", "host": "Hf", "guest": "Mg", "share": 0.2, "nitrogen": 0.3}, "what": "band alignment of amorphous Hf₀.₈Mg₀.₂O₁.₁N₀.₄₇ and Si(001), as the mean of 10 stacks", "method": "A stack is periodic, with two abrupt interfaces on Si(001), and has no native oxide, interlayer, hydrogen or fixed charge. The insulator has just enough extra anions to take the electrons of the faces' cut bonds. The insulator was melted and quenched between the faces by the learned potential PET-MAD, with every mass set to 25 u, under restraints that keep the channel whole, its back bonds free of anions, the anions apart and the film unpolarised. Then r²SCAN relaxed it for up to about eight steps at one k-point, with the channel's inner planes held, and lined up the two sides by the potentials at their atoms. The insulator's edges are medians over 6 cells of the glass alone, which PET-MAD quenched and r²SCAN relaxed. They are from PBE0 with 1/ε∞ of exact exchange, in one snapshot of PET-MAD's zero-point and 300 K vibrations. The channel's edges are HSE06's at r²SCAN's lattice, with the valence edge raised as spin–orbit coupling raises r²SCAN's. The code is our DFT code, but for the channel's lattice and spin–orbit shift and the glass's ε∞, which are VASP's. The optical permittivity is from r²SCAN in VASP.", "check_against_measurements": {"summary": "This method failed its check, against internal photoemission from one group on 12 channels and photoemission from seven groups on silicon. Between channels, a change in the insulator's conduction edge over the channel's valence edge was 0.68 eV off (root mean square), where 0.5 was allowed and predicting no change gives 0.70. A change of insulator was 0.69 eV off for electrons, against 0.64, and 0.87 for holes, against 0.92. Without silica, both were about twice as far off as predicting no change. Against internal photoemission, the conduction edges of insulators other than silica lay 0.5 eV too low on silicon, on average, and 0.5 eV too high on germanium. Barriers for holes were 0.7 eV too high on average, and Al₂O₃'s and HfO₂'s on silicon 0.9 to 2.3 eV too high. Nine of the alloy channels weren't compared, SiGe among them. The channel's gap, which the barrier for electrons subtracts, is unchecked, as are the density, the permittivity and the bonds.", "properties": {}}, "caveats": ["The potential feels no long-range field, and it sets where the ions near the interface end up, and so the interface's dipole. Melting eight pairs again in r²SCAN moved their mean barriers by up to 0.7 eV, and the standard errors leave that out.", "A stack has a gap if r²SCAN gives it over 0.3 eV at its one k-point. The others are averaged in, and the mean is unsound if they are the majority.", "By our own rule, a cell is partly crystallised if its cations' strongest Bragg peak is over half a perfect crystal's. Glassy ones have 0.15 to 0.4 of it, and some lie between.", "The hybrid's gaps of these glasses can miss those of real films by about 2 eV either way. Silica's is 9.9 eV against a measured 8.9 (Afanas'ev and Stesmans, 2000)."], "against_photoemission": "This very pair wasn't compared. In the check's HfO₂ on Si, the insulator's conduction edge over the channel's valence edge is 0.65 eV below the median of 3 series of measurements (whose values span 0.1 eV), and the barrier for holes is 1.12 eV above the median of 6 series of measurements (whose values span 0.6 eV). In the check's Hf₀.₉Si₀.₁O₂ on Si, the insulator's conduction edge over the channel's valence edge is 0.25 eV below one group's measured value, and the barrier for holes is 0.63 eV above one group's measured value. Nitrogen moves the valence edge, and this design may miss by another amount.", "percent_of_stacks_with_a_gap": 80.0, "channel_gap_ev": 1.117, "values": {"electron_barrier_ev": 1.216, "hole_barrier_ev": 2.153, "insulator_gap_ev": 4.487, "density_g_cm3": 8.526, "optical_permittivity": 4.753}, "standard_errors_of_sampling": {"electron_barrier_ev": 0.107, "hole_barrier_ev": 0.103, "insulator_gap_ev": 0.097, "density_g_cm3": 0.062, "optical_permittivity": 0.039}, "standard_deviation_between_stacks_ev": 0.248, "with_the_glass_edges_from": {"r2scan": {"electron_barrier_ev": 0.792, "hole_barrier_ev": 1.507}, "hse06": {"electron_barrier_ev": 1.099, "hole_barrier_ev": 2.019}, "dielectric_dependent_pbe0_at_rest": {"electron_barrier_ev": 1.342, "hole_barrier_ev": 2.218}}, "partly_crystallised_but_counted_with_the_rest": {"stacks": "1 of 10", "cells_of_the_glass": "0 of 6"}, "definitions": "The barrier for holes is the channel's valence edge less the insulator's, and that for electrons is the insulator's conduction edge less the channel's. By our own rule, the glass's valence edge passes over one filled level for every 20 anions, which in oxides usually puts it 0.2 to 0.7 eV under the highest, and with nitrogen can put it further. Its conduction edge passes over up to as many empty levels that are spread over fewer than ten atoms.", "run_times": ["r²SCAN and HSE06 on the channel's crystal in our DFT code (8 atoms): 26 s on 16 vCPUs (Intel Xeon).", "melt, quench and vibrations of the glass with PET-MAD, 6 runs (103 atoms): 2,665 to 5,043 s each on 4 vCPUs (AMD EPYC).", "r²SCAN relaxation of the glass in our DFT code, 6 runs (103 atoms): 160 to 564 s each on 16 vCPUs (AMD EPYC, Intel Xeon).", "levels of the glass in our DFT code, once with HSE06 and twice with dielectric-dependent PBE0, 6 runs (103 atoms): 505 to 885 s each on 16 vCPUs (AMD EPYC, Intel Xeon).", "melt and quench of the insulator on the channel with PET-MAD, 10 runs (220 atoms): 639 to 3,434 s each on 16 vCPUs (AMD EPYC, Intel Xeon).", "r²SCAN relaxation of the stack in our DFT code, 10 runs (220 atoms): 149 to 372 s each on 16 vCPUs (AMD EPYC, Intel Xeon)."]}